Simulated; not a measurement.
{"formula": "CaPdAu2", "space_group": "R-3m", "property": "orbital make-up of the electronic states", "method": {"name": "r²SCAN, with Löwdin's projections of the states", "program": "our DFT code", "known_error": "In our tests on 61 crystals, our DFT code and VASP agreed within 0.05 eV on a centre and 1 point on a share nine times in ten, but another choice of orbitals often changes a share by 10 to 60% of itself, and typically moves a centre by 0.1 eV, or by 0.3 for an early metal's d and 0.7 for a metal's p."}, "notes": ["Our DFT code projects the states on free atoms' orbitals, made orthogonal by Löwdin's method, and our own script averages over energy, so counts and shares are approximate.", "A shell's centre is the mean energy of the middle 80% of its filled states, over all its element's atoms, and its marks are the means around their 10% and 90% points. Its count includes its share of the bonds, so a formally empty shell has one too.", "Energies are from the Fermi level, and states are counted down to −12 eV. A shell may have gaps between its marks, so its centre is a mean and needn't be a level. Weight in a distant band can pull a mark far out, and the centre too.", "Densities of states are of both spins, and are converged to about 5%, except beside narrow peaks and in dips. Those at the Fermi level are averaged over about 0.1 eV, so beside a steep edge they take in its tail.", "The empty d shell of Ca is projected on for the shares, and not for the counts.", "The d shell of Ca is wide enough to take in part of the neighbours' states, so its weight at the Fermi level can be too high.", "These states are calculated without spin–orbit coupling, which would split Au 5d."], "caution": "Some of these results are doubtful; see the notes after them.", "structure": {"cell": {"a": 5.529, "c": 27.11}, "sites": [["Ca", "3a", 0, 0, 0], ["Ca", "6c", 0, 0, 0.1414], ["Pd", "3b", 0, 0, 0.5], ["Pd", "6c", 0, 0, 0.3331], ["Au", "18h", 0.1652, 0.8348, 0.2491]], "relaxed_in": "r²SCAN", "starting_structure": "a calculated one from the Alexandria database"}, "values": {"filled_shells": {"Pd 4d": {"electrons_per_atom": 9.6, "centre_eV": -2.52, "lower_mark_eV": -5.0, "upper_mark_eV": -1.4}, "Au 5d": {"electrons_per_atom": 9.7, "centre_eV": -4.85, "lower_mark_eV": -6.3, "upper_mark_eV": -2.8}}, "states_at_the_fermi_level_per_eV_per_atom": 0.29, "mean_states_per_eV_per_atom_in_ranges_from_the_fermi_level": {"−1.5 to 0 eV": 0.48, "−0.3 to 0 eV": 0.25, "0 to 0.3 eV": 0.34, "0 to 1.5 eV": 0.46}, "shares_at_the_fermi_level_percent": {"Ca 3d": 17, "Pd 4d": 15, "Au 5d": 12, "the rest": 55}, "states_at_the_fermi_level_per_eV_per_atom_of_its_element": {"Ca 3d": 0.2, "Pd 4d": 0.18, "Au 5d": 0.07}}, "ground_state": {"method": "r²SCAN", "program": "our DFT code", "energy_above_hull_meV_per_atom": 27, "magnetic_order": "none"}, "notes_on_the_results": {"notes": ["Within 1.5 eV of the Fermi level the density of states, per eV and atom and averaged over about 0.1 eV, is highest (1.09) at −1.35 eV. Within 1.5 eV of the Fermi level it is lowest (0.25) at −0.20 eV.", "The rest of the states lies in shells that aren't named, such as most elements' outer s, or in no orbital, as between the atoms. At the Fermi level it is so large that the named shells are a poor description. Most metals' empty p shells aren't projected on, so their neighbours' counts and shares take in part of that weight."]}, "run_times": {"this_property": ["Our DFT code, r²SCAN single point with density of states, 2 runs (12 atoms, 8×8×8 k-mesh, 14×14×14 k-mesh for the density of states): 30 to 45 s each on 16 vCPUs (AMD EPYC).", "Of these, the runs added for the analysis of the shells (methods run: r²SCAN) used 8.0 vCPU-minutes.", "Of these, the runs added for the analysis of the Fermi level (methods run: r²SCAN) used 12 vCPU-minutes.", "A calculation may also rest on runs that weren't added for it."]}}